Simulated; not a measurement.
{"series": "As in place of Al at the dislocations of AlSb", "what_changes": "the dislocation", "about": "These values are gathered from the members' own records, and the series may have further members that aren't given here. A pair of members is compared in the methods that have both. The methods disagree on it if two put it in opposite orders, each by more than any stated margin, and it's otherwise too close to tell if one is within that margin. Signs are counted likewise. A percentage is null where the mean size is within the margin. Agreement between methods doesn't show that they're right.", "quantities": [{"quantity": "the binding energy at the best place found, with the Fermi level at mid-gap unless a note says otherwise, in eV (positive for attraction)", "methods_and_checks": ["Plane-wave PAW DFT, on periodic arrays of dislocations 1 to 4 nm apart. r²SCAN relaxed the structures, and the other methods are single points. This kind of calculation missed its small check against measurements. In Si, r²SCAN binds neutral O 44% and neutral B 90% more strongly than measured, and neutral Au 53% more weakly, though measurements average over sites. A weaker check of sites, mostly against images of nitride alloys, passed with 9 of 10: in eight cases in GaN, AlN and diamond (four from one experiment) r²SCAN puts the solute on the observed side of the core, as its size alone would, and in GaN it picks the dislocation that gathers more Al, but not the one that gathers more Mg. Binding energies in other hosts, and the charge levels, are unchecked."], "members": [{"member": "30° Shockley partial (Al core)", "note": "Its charge is +1 at the core and 0 in the perfect crystal. The guest has left its site and is bonded to Al, as when it changes places with a neighbour, both at the core and in the perfect crystal. Its record lists doubts.", "r²SCAN": 0.9, "HSE06": 0.98, "dielectric-dependent r²SCAN hybrid": 0.99}, {"member": "30° Shockley partial (Sb core)", "note": "The guest has left its site and is bonded to Al, as when it changes places with a neighbour, both at the core and in the perfect crystal.", "r²SCAN": 0.78, "HSE06": 0.81, "dielectric-dependent r²SCAN hybrid": 0.81}, {"member": "90° Shockley partial (Al core; double period)", "note": "Its charge is +1 at the core and 0 in the perfect crystal. The guest has left its site and is bonded to Al, as when it changes places with a neighbour, both at the core and in the perfect crystal. Its record lists doubts.", "r²SCAN": 1.19, "HSE06": 1.26, "dielectric-dependent r²SCAN hybrid": 1.29}, {"member": "90° Shockley partial (Sb core; double period)", "note": "Its charge is −2 at the core and +1 in the perfect crystal. Its Fermi level is 40% of the way up the gap. The guest has left its site and is bonded to Al, as when it changes places with a neighbour, both at the core and in the perfect crystal. Its record lists doubts."}]}]}